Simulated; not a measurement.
{"formula": "Ag2ZnSnS4", "space_group": "I-42m", "property": "point defect", "of": {"defect": "Sr on Ag's site"}, "method": {"name": "HSE06 supercell at one k-point, with the atoms held where r²SCAN left them after a search in PBEsol, and corrected for its size", "program": "VASP 6.6.1, with our DFT code for the band gap and the permittivities, and pydefect 0.10.1 for the correction", "known_error": "Twenty donors' levels were 0.13 eV from measured ones on average, but the eight deeper than 0.1 eV were 0.3 off and the worst 1.2."}, "notes": ["Charges from +1 to −1 were calculated, in a supercell of 48 atoms whose images lie 10.6 Å apart. There, at one mean-value k-point, away from Γ, VASP relaxed eight defect structures with PBEsol, and then, with r²SCAN, the best at each charge that the defect held. A relaxation stops, often at its first step in the second functional, once it is predicted to gain under 4 meV more in the first or 8 meV in the second, and that gain is counted. One that runs out of steps may have up to 50 meV left. The size correction (after Kumagai and Oba) uses a static permittivity of 8.8 to 10.3 by axis.", "Only the nearest neighbours are listed, so longer bonds may be left out.", "A shallow level's depth isn't the hybrid's own, since the model takes its mass and permittivity from the study in r²SCAN.", "The remaining notes are on the crystal's structure and ground state.", "A real form can lie above another if it is made at high pressure or temperature. DFT can also misrank two forms, as r²SCAN puts rutile above anatase, and hcp Co above bcc.", "r²SCAN puts Cu's and Ag's filled d levels too high, so such a compound's gap is typically 0.6 to 1.1 eV too narrow, and can close."], "caution": "Some of these results are doubtful; see the notes after them.", "structure": {"cell": {"a": 5.482, "c": 12.202}, "sites": [["Ag", "4d", 0, 0.5, 0.25], ["Zn", "2a", 0, 0, 0], ["Sn", "2b", 0, 0, 0.5], ["S", "8i", 0.2442, 0.2442, 0.1145]], "relaxed_in": "r²SCAN", "starting_structure": "a calculated one from the Materials Project"}, "values": {"host_band_gap_eV": 1.34, "stable_charges": [1, 0], "transition_levels": [{"charges": "+1/0", "above_valence_band_eV": 1.32, "below_conduction_band_eV": 0.02, "kind": "shallow donor"}]}, "ground_state": {"method": "r²SCAN", "program": "our DFT code", "energy_above_hull_meV_per_atom": 20, "magnetic_order": "none"}, "notes_on_the_results": {"notes": ["VASP then ran HSE06 on three of the defect's structures and on the perfect cell, with the atoms held. Those are the states that were stable in r²SCAN or might become so, and the hybrid hasn't tested any other charge. The valence-band top is the perfect cell's highest level, moved by r²SCAN's step from its k-point to the true top, and the gap of 1.3 eV is HSE06's by our DFT code. These values leave out spin–orbit coupling, which narrows the ground state's gap by 0.02 eV.", "As the Fermi level rises through the gap, the defect's charge goes from +1 to 0. (+1/0) is shallow: no deeper state of its electron was found, and a hydrogen-like model with a calculated band mass of 0.17 free-electron masses binds it by roughly 0.024 eV. No negative state was found to be stable in the gap (though the crossing (+1/−1) lies only 0.19 eV inside the conduction band).", "Counting from the valence-band top, the study from r²SCAN's energies, in the same gap, has (+1/0) shallow, about 0.024 eV from the conduction-band bottom by a hydrogen-like model.", "At a charge of +1, it has 4 S at 2.81 Å, where Ag had 4 S at 2.55 Å.", "In HSE06 some of the charge is in a band at a charge of 0, so that state is left out.", "At a charge of −1 the extra electrons spread widely from each of the search's usual starting structures that settled in PBEsol, whose conduction band lies too low. So three distorted starting structures were relaxed again at a k-point where that band lies 0.29 eV higher. The lowest structure that kept those electrons localised was relaxed in r²SCAN at the usual k-point, and kept them there too.", "These further numbers aren't settled. A state at a charge of 0 isn't counted, since some of the charge is in a band. If it is counted, then by HSE06's own states, at +1, 0 and −1, (+1/0) lies 0.54 eV inside the conduction band. The energy of so spread an electron depends on the cell. At its one k-point, the perfect crystal's lowest empty level lies 0.84 eV above the conduction-band bottom, and the electron gains up to 0.12 eV by exchange with itself.", "The remaining notes are on the crystal's structure and ground state.", "The crystal lies 20 meV per atom above another structure of this formula, one from Alexandria in space group I-4."]}, "run_times": {"this_property": ["Our DFT code, HSE06 single point with band energies (8 atoms, 75 k-points, bands at 1 k-point): 33 s on 16 vCPUs (AMD EPYC).", "Our DFT code, r²SCAN single point with band energies (8 atoms, 147 k-points, bands at 4 k-points): 6 s on 4 vCPUs (AMD EPYC).", "Our DFT code, r²SCAN DFPT Γ-point phonons, permittivity and Born charges with their ground state (8 atoms, 200 k-points, 600-point k-mesh for the density and further k-points of its own for the field's response): 5.3 min on 4 vCPUs (Intel Xeon 6975P-C).", "pydefect, finite-size charge corrections, 13 runs: 2 to 4 s each on 4 vCPUs (AMD EPYC), summing to 33 s.", "Its runs, timed or not, include those on the perfect crystal, and the semilocal search for the defect's structures."]}}